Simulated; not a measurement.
{"formula": "La5Pd2Pt5", "space_group": "C2/m", "property": "Bader charges", "method": {"name": "r²SCAN, with Bader's analysis of the density", "program": "our DFT code", "known_error": "In our tests on over 100 crystals, our DFT code's and VASP's mean charges of an element differed by 0.01 e in the median, and by about 0.3 e at most, in perchlorates, where our DFT code's match a calculation with all the electrons."}, "notes": ["Sites are numbered by element in the order of the structure's list, and are given only where an element's atoms differ by 0.05 e or more.", "A Bader charge is not an oxidation state: in a salt it's usually smaller, and in an alloy it also counts how the atoms share the space.", "Our own script averages the atoms' charges, and gives any maximum of the density on a bond between two like atoms of a non-metal or metalloid to those atoms.", "Electrons between the atoms, as in an electride, count as an atom's unless the density has a maximum there.", "The values leave out spin–orbit coupling."], "structure": {"cell": {"a": 15.533, "b": 4.097, "c": 11.442, "beta": 128.02}, "sites": [["La", "2a", 0, 0, 0], ["La", "4i", 0.1019, 0, 0.4176], ["La", "4i", 0.1957, 0, 0.8228], ["Pd", "4i", 0.3635, 0, 0.7486], ["Pt", "2d", 0, 0.5, 0.5], ["Pt", "4i", 0.2774, 0, 0.3417], ["Pt", "4i", 0.4188, 0, 0.1244]], "relaxed_in": "r²SCAN", "starting_structure": "a calculated one from the Alexandria database"}, "values": {"mean_charges_e": {"La": 1.57, "Pd": -0.74, "Pt": -1.27}, "charges_of_unlike_sites_e": {"La1": 1.61, "La2": 1.58, "La3": 1.53, "Pt1": -1.11, "Pt2": -1.15, "Pt3": -1.48}, "mean_basin_volumes_Å3": {"La": 21.3, "Pd": 21.4, "Pt": 27.5}}, "ground_state": {"method": "r²SCAN", "program": "our DFT code", "energy_above_hull_meV_per_atom": 45, "magnetic_order": "none"}, "run_times": {"this_property": ["Our DFT code, r²SCAN single point with Bader charges (12 atoms, 375 k-points): 27 s on 16 vCPUs (Intel Xeon)."]}}